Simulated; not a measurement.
{"fragment": "CH2C", "formula": "C2H2", "face": "CoSi₂(110)", "about": "Part of a network of reactions for the thermal atomic layer deposition of CoSi2 on itself. The slab was cut from the crystal at rev-vdW-DF2's lattice (a = 5.349 Å), and is 7.6 Å thick, with its lowest 60% of atoms held and Co and Si outermost. In rev-vdW-DF2 its surface energy is 16% above that of the lowest face that was tried, (111), at chemical potentials midway between those of the film's equilibria with its two neighbouring solids. In rev-vdW-DF2's tests of this slab with Cl, CO and an adatom, a finer k-mesh than the energies' moved an energy of adsorption by up to 0.03 eV (1.8%), a wider cell (where the site was the same) by 0.02 eV (1.3%), and more held layers by 0.03 eV (1.8%), where the percentages are of those energies' mean size.", "method": "Plane-wave PAW DFT. rev-vdW-DF2 made the structures and vibrations, from starts that learned potentials proposed, and r²SCAN+rVV10, optB88-vdW and RPBE are single points on those structures. optB88-vdW is close kin to rev-vdW-DF2, so their agreement shows little, and RPBE has no dispersion, so it binds large fragments too weakly. A star marks what is adsorbed. Each fragment is alone in its cell on a clean face, where a film that grows is crowded and rough. Energies are electronic, with no zero-point energy unless they say so. The slab is Co30Si60, with its lowest 54 atoms held, in a cell of 1.21 nm² by 25 Å, with a dipole correction. Its k-mesh is 2×2 shifted for structures and 3×3 shifted for energies, which are extrapolated from a Gaussian smearing of 0.2 eV. Each energy had a search for lower electronic states. rev-vdW-DF2's also tested for a magnet, and the other methods have spin only where it found one. Free molecules and solids were relaxed in rev-vdW-DF2 too, in cells and meshes of their own, and each method has one cutoff for them and the slab. Atoms count as bonded within 1.22 times the sum of their covalent radii plus 0.1 Å, and hollows of different stacking aren't told apart. Wavenumbers are with the slab held still, so by the reduced mass the stretch of a bond to one of its atoms is too low, by up to about half where that atom is much the lighter.", "search": "The learned potential PET-MAD relaxed 40 starts, which were made by docking it at random sites. It then tried 16 changes to the lowest. Another learned potential relaxed 96 more starts. DFT relaxed 5 of the proposed structures.", "known_errors": ["Against 9 binding energies of H, O and small molecules on Ru, Rh and Ir, derived from measurements, the mean absolute error was 0.33 eV (29% of the mean size) in rev-vdW-DF2, 0.49 (43%) in r²SCAN+rVV10, 0.33 (29%) in optB88-vdW and 0.29 (25%) in RPBE. In rev-vdW-DF2, all of them were too strong. RPBE's error is mostly that of NH₃ and two alkanes, which it binds too weakly or not at all. In rev-vdW-DF2, 7 differences between them of over 0.2 eV (0.61 on average) were 25% off, and 100% had the right sign. So rev-vdW-DF2 missed our pass mark (0.2 eV and 25%, with differences under 50% off and 85% right in sign). Trends between faces are barely tested. No measured case had a halogen, a precursor or a large ligand, or was on Mo or a compound.", "A random 75 early fragments were searched again, about three times as hard and from another seed. In rev-vdW-DF2 that found a state over 0.1 eV lower (3% of a mean formation energy) in 6 of them, by at most 0.8 eV. The larger ones among them had had about 50 to 65 starts on PET-MAD, where later ones have 112."], "formation_energy_eV": {"reaction": "2 CH4(g) → CH2C* + 3 H2(g)", "rev-vdW-DF2": 2.45, "r²SCAN+rVV10": 2.71, "optB88-vdW": 2.33, "RPBE": 3.06, "range": "0.73 eV, 28% of their mean size (0.38 eV without RPBE)", "signs": "agree"}, "in_rev-vdW-DF2": {"bonded": "C to 1 Co and 2 Si; C to 1 Co", "bonds_to_the_slab_Å": {"C1–Si(s)": [1.9, 1.9], "C1–Co(s)": [1.99], "C2–Co(s)": [2.1]}, "own_bonds_Å": {"C1–C2": 1.41, "C2–H3": 1.09, "C2–H4": 1.09}, "bader_charge_e": -1.5, "bader_charges_e": {"C1": -1.46, "C2": -0.12, "H3": 0.04, "H4": 0.04}, "work_function_eV": {"clean": 5.09, "with_it": 4.85}, "d_band_centre_of_the_bonded_atoms_when_clean_eV": -1.17, "largest_move_of_a_slab_atom_Å": 0.56, "wavenumbers_cm-1": "177 279 379 490 510 682 871 1024 1270 1439 3009 3087", "poses_and_their_eV_above_it_on_the_structures_mesh": [["C to 1 Co and 2 Si; C to 1 Co", 0.0], ["C to 2 Si", 0.03], ["C to 2 Co and 2 Si; C to 1 Co", 0.12], ["C to 1 Co and 2 Si; C to 1 Co", 0.21], ["C to 1 Co and 1 Si", 0.28]], "structure_Å": "C1 0.00 0.00 0.98; C2 -0.33 0.95 1.96; H3 0.46 1.51 2.48; H4 -1.29 0.90 2.49; Co(s) -0.57 1.63 -0.01; Si(s) 1.66 -0.41 0.16; Si(s) -1.05 -1.35 0.16"}, "run_times": ["a search for a fragment's poses with the learned potential PET-MAD (94 atoms): 275 s on 16 vCPUs (AMD EPYC).", "relaxations with a learned potential, and not DFT (94 atoms): 15 s on one shared H100.", "rev-vdW-DF2 relaxation of a slab, 6 runs (90 to 94 atoms): 25 to 350 s each on 16 vCPUs (AMD EPYC, Intel Xeon).", "rev-vdW-DF2 single point on a slab, with a search for lower electronic states, 4 runs (90 to 94 atoms): 59 to 613 s each on 16 vCPUs (AMD EPYC, Intel Xeon).", "r²SCAN+rVV10 single point on a slab, with a search for lower electronic states, 2 runs (90 to 94 atoms): 132 to 245 s each on 16 vCPUs (AMD EPYC, Intel Xeon).", "optB88-vdW single point on a slab, with a search for lower electronic states, 2 runs (90 to 94 atoms): 103 to 154 s each on 16 vCPUs (Intel Xeon).", "RPBE single point on a slab, with a search for lower electronic states, 2 runs (90 to 94 atoms): 38 to 113 s each on 16 vCPUs (AMD EPYC, Intel Xeon).", "rev-vdW-DF2 force constants of an adsorbate by finite differences in the DFT code (94 atoms): 429 s on 16 vCPUs (AMD EPYC)."]}